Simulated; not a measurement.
{"formula": "SrTiGe2O7", "space_group": "C2", "property": "spin–orbit splittings at the band edges", "method": {"name": "r²SCAN with spin–orbit coupling", "program": "dft", "known_error": "In our tests on 11 semiconductors with no atom heavier than tellurium, r²SCAN's split-off energies were typically 5% under the measured ones (in Carrier and Wei, arXiv:cond-mat/0403409), while its gaps are usually too narrow, and its spin splittings have had only one test against measurement (Sakano et al., arXiv:1205.3005)."}, "notes": ["The bands, and so the gap, were made self-consistent with spin–orbit coupling, with no atom moved.", "Coordinates of k are in the reciprocal axes of the conventional cell.", "The remaining notes are on the crystal's structure and ground state.", "In a wide-gap oxide of Ti, V, Nb, Ta, Mo or W, the gap in r²SCAN is typically 0 to 15% below the measured edge of absorption, by our tests."], "values": {"r²SCAN_gap_without_the_coupling_eV": 3.48, "r²SCAN_gap_with_the_coupling_eV": 3.47, "valence_top_at": "Γ", "conduction_bottom_at": "near k = (0.44, 0, −0.5)", "valence_spin_splitting_meV": 0, "valence_spin_splitting_coefficient_α_eV_Å": "under 0.05", "conduction_spin_splitting_meV": 18}, "structure": {"cell": {"a": 7.033, "b": 8.495, "c": 4.776, "beta": 98.83}, "sites": [["Sr", "2a", 0, 0, 0], ["Ti", "2a", 0, 0.5842, 0], ["Ge", "4c", 0.2214, 0.2637, 0.4328], ["O", "2b", 0, 0.1758, 0.5], ["O", "4c", 0.1222, 0.7705, 0.2539], ["O", "4c", 0.166, 0.4348, 0.2293], ["O", "4c", 0.2027, 0.6168, 0.7837]], "relaxed_in": "r²SCAN", "starting_structure": "a calculated one from the Alexandria database"}, "ground_state": {"method": "r²SCAN", "program": "dft", "energy_above_hull_meV_per_atom": 56, "magnetic_order": "none"}, "notes_on_the_results": {"notes": ["Without the coupling, neither edge is a threefold level that lies clear of the other bands, so no split-off energy is given.", "Spins at the valence edge: the band's two branches lie within 1 meV of each other. Near Γ they have no splitting that is linear in k, or one with a coefficient under 0.05 eV Å. The fit gives about 0.006, which is too small to be resolved here.", "Spins at the conduction edge: the band's two branches lie 18 meV apart, with their spins roughly along [0 0 1]. The edge is a valley away from the k-points at which time reversal makes them meet, so it has no linear coefficient."]}, "run_times": {"this_property": ["r²SCAN+SOC single point with band energies (11 atoms, 75 k-points, with a search for the band edges over many further k-points): 28 s on 16 vCPUs (AMD EPYC)."]}}